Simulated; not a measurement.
{"formula": "C5NCl5", "space_group": "Pc", "property": "band gap under pressure", "method": {"name": "r²SCAN+rVV10, from cells of slightly less and more volume with the shape and atoms relaxed, at 0 K", "program": "dft", "known_error": "In our tests of r²SCAN on nine mostly stiff crystals without moments, the gap's dE/d ln V was on average 1.0 eV from the measured one and its dE/dP 7 meV per GPa, though a soft crystal's error per GPa can be many times that."}, "notes": ["Its molecules, chains or layers are only weakly bound to one another, so the modulus, and any slope per GPa, is rough.", "The remaining notes are on the crystal's structure and ground state.", "In a crystal of molecules, the gap in r²SCAN+rVV10 was typically 35 to 45% narrower than by G₀W₀ in our tests."], "structure": {"cell": {"a": 5.261, "b": 5.15, "c": 14.714, "beta": 99.2}, "sites": [["C", "2a", 0, 0.0516, 0], ["C", "2a", -0.0058, 0.2157, 0.9238], ["C", "2a", 0.1965, 0.0798, 0.0756], ["C", "2a", 0.1899, 0.4004, 0.9275], ["C", "2a", 0.3797, 0.2734, 0.0707], ["N", "2a", 0.3745, 0.4267, 0.9988], ["Cl", "2a", 0.2091, 0.1177, 0.6694], ["Cl", "2a", 0.1973, 0.3892, 0.3367], ["Cl", "2a", 0.6279, 0.3194, 0.1606], ["Cl", "2a", 0.7698, 0.1804, 0.5003], ["Cl", "2a", 0.7567, 0.1893, 0.831]], "relaxed_in": "r²SCAN+rVV10", "starting_structure": "a calculated one from the Materials Cloud three-dimensional crystals database, as copied in the data set Massive Atomic Diversity"}, "values": {"gap_slope_with_pressure_meV_per_GPa": -112, "gap_slope_with_log_volume_eV": 1.45, "least_direct_gap_slope_with_log_volume_eV": 1.45, "hydrostatic_bulk_modulus_GPa": 13.0}, "ground_state": {"method": "r²SCAN+rVV10", "program": "dft", "energy_above_hull_meV_per_atom": 77, "band_gap_eV": 3.54, "magnetic_order": "none"}, "notes_on_the_results": {"notes": ["With 2% less and more volume (steps of 0.02 in ln V), and the shape and atoms relaxed, the pressure changes by +0.28 and −0.24 GPa, which is a bulk modulus of 13.0 GPa. Each 1% of volume changes a by 0.29%, b by 0.26% and c by 0.49%, and the angles too.", "The r²SCAN+rVV10 gap changes by −30 meV when squeezed and by +28 meV when stretched, so dE/d ln V is 1.45 eV and dE/dP is −111.9 meV per GPa.", "The gap stays direct, so the least direct gap has nearly the same slope."]}, "run_times": {"this_property": ["r²SCAN+rVV10 relaxation in a fixed cell, 9 runs (22 atoms, 100 k-points): from 15 s (1 step) to 47 s (5 steps) on 16 vCPUs (Intel Xeon), summing to 5.0 min.", "r²SCAN+rVV10 single point with band energies, 3 runs (22 atoms, 30 k-points): from 15 s (bands at 40 k-points) to 26 s (bands at 49 k-points) on 16 vCPUs (Intel Xeon), summing to 58 s.", "Together these used 95 vCPU-minutes."]}}